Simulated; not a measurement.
{"film": "amorphous In–Ga–Zn oxide (In:Ga:Zn = 2:2:1)", "defect": "one added H", "method": "Plane-wave PAW DFT in VASP 6.6.1, with the potentials In_d, Ga_d_GW, Zn, O and H, at 450 eV, in a periodic amorphous cell of about 72 metal atoms, made self-consistent at the one k-point (¼, ¼, ¼). Each run begins with a rough one in PBEsol, which in a charged cell gives a BRMIX warning, as it starts from neutral atoms. Every run is a single point at a structure that r²SCAN relaxed in our DFT code, in a cell that a learned potential had quenched. A defect's structure is a minimum from a search about one site. It needn't be the lowest there, nor its charge the stable one. The cell has one defect for about 100 O, and a uniform background cancels any charge. Its O are matched to the perfect film's by the least movement, which also names any vacant site, and a distance from the defect is from the nearest of that site and its H. The O K edge is the absorption of X-rays by one O's 1s electron, in the dipole approximation, as the mean of three polarisations. The cell is made self-consistent, without spin, with a whole 1s electron or half of one taken from that O and from the cell, in the meta-GGA r²SCAN or LAK. With that density held, the empty levels are found at four special k-points. A line's energy is its level, plus the cost in total energy of the whole hole in the same functional, plus one constant for each method, which puts crystalline ZnO's highest peak at 537.6 eV, the median of seven published spectra, which span 1.1 eV. Lines are Gaussians, 1 eV wide at half height, and there are no vibrations or excitations of a second electron. Everything is for 528 to 548 eV. The edge is where the cross-section first reaches 0.25 Mb, the mean energy is weighted by it, and a peak is a maximum that stands out by 3% of the highest. An initial-state shift is the depth of r²SCAN's 1s level with no hole, less the mean in the perfect cell. For that, the levels of the half of the atoms that lie furthest from the defect are aligned with the perfect cell's. The O is the hydroxyl's, or at a vacancy the one within 4 Å whose level the vacancy changes most, up or down. It's compared with the O at the same site of the perfect film. A film's spectrum would be the mean over all its O. The initial-state shifts aren't corrected for the charged defect's periodic images or background. In, Ga and Zn count as bonded to O within 2.65, 2.35 and 2.5 Å, and to H within 2.45, 2.2 and 2.25, and H to O within 1.3.", "film's_making": "The film is modelled by 8 cubic, periodic and stoichiometric cells of 168 atoms, with no surface and no hydrogen of their own. A learned potential cooled each from a melt, at 10 K/ps from 1,900 to 700 K, at no pressure. r²SCAN relaxed the cells to zero pressure, though a cube keeps a shear stress of about 1 GPa, and aged them: it put a vacancy (neutral, and +2) or a proton at each O, or a hydride beside each metal atom, relaxed, undid that and relaxed again, and kept any form that was over 0.04 eV lower with no O–O or metal–metal bond. A wider search can still find lower ones. A sputtered or ALD film isn't made so, and its structure may differ.", "known_errors": "At three sites in r²SCAN with a whole hole, a 3×3×3 mesh in place of the four k-points changed the cross-section by 1% on average, and moved the edge and peaks by at most 0.1 eV, though a faint peak can come or go. No larger cell was tried, and no second code has repeated a spectrum.", "lab_check": "Six measured peaks of crystalline β-Ga₂O₃, In₂O₃ and Mg(OH)₂ were compared with our nearest ones. On the scale that we had fixed beforehand, from the highest peaks of ZnO and MgO, r²SCAN's with a whole hole were 1.0 eV off on average, or 30% of the peaks' spacing, which misses our bar of 15%. That matched different peaks of MgO, so after seeing the spectra we set the scale here on ZnO alone. On it the miss is 0.5 eV (15%) with a whole hole in either functional, which is no fresh test. Half a hole does as well on the oxides, but gives no separate first peak in the hydroxide. The heights weren't checked, and we found no measured spectrum of a film like these or of a defect.", "series": "O K edges: added H atoms in amorphous In–Ga–Zn oxide (In:Ga:Zn = 2:2:1)", "cell": {"name": "cell 1, site 86", "atoms_with_no_defect": "In28 Ga28 Zn14 O98", "side_Å": 12.92, "film's_density_g/cm³": 5.88}, "charge": "+1", "hydrogen_is": "a hydroxyl", "atoms_within_4_Å_of_the_defect_or_described_below,_by_their_numbers_in_this_cell,_xyz_in_Å": "H 168: 0.00 0.00 0.00; O 122: 0.26 -0.69 0.68; O 94: -0.60 1.13 -0.98; Ga 39: 2.04 -0.47 1.00; Ga 54: -1.72 1.76 0.45; Ga 52: -1.54 0.02 -2.06; In 12: -0.34 -2.65 -0.01; O 157: -1.67 -1.72 -1.45; O 159: -0.15 2.93 0.75; O 70: 3.01 -0.57 -0.57; O 98: -3.11 0.21 0.11; O 126: 2.31 2.02 -0.92; O 139: 0.91 -2.47 -1.87; O 88: -2.00 1.49 2.23; O 114: 2.54 1.00 1.95; In 21: 0.52 3.19 -1.26; Ga 35: 2.84 0.59 -1.93; O 74: -2.33 -2.62 1.07; Ga 40: -3.35 -1.59 -0.22; In 0: 1.27 2.69 2.30; Zn 69: 0.69 -1.45 -3.52; O 120: 2.88 -2.02 1.64; O 112: -1.34 -1.18 3.45; O 86: 0.38 -3.28 2.08; O 91: -0.88 -0.14 -3.84; O 82: 1.92 0.18 -3.47", "about_this_form": ["A wider search in r²SCAN has since found a lower form at this site and charge.", "The film doesn't go back once this defect is undone, so its changes include a lasting rearrangement."], "O": "atom 122", "is": "a hydroxyl's O", "neighbours_(and_how_many_O_each_metal_has)": "Ga at 1.83 Å (4 O), In at 2.16 Å (6 O); H at 1.004 Å", "from_the_defect_Å": 1.0, "in_the_perfect_film": "Ga at 1.81 Å (4 O), Ga at 1.92 Å (5 O), In at 2.18 Å (6 O)", "moved_from_there_Å": 0.23, "initial-state_shift_in_r²SCAN_eV": 0.7, "of_which_the_change_from_the_perfect_film_eV": 0.63, "absorption_in_the_perfect_film": {"cross-section_in_Mb_at_every_0.5_eV_from_528_eV": {"r²SCAN, whole hole": "0.00 0.00 0.00 0.00 0.00 0.00 0.02 0.07 0.17 0.32 0.52 0.70 0.82 0.89 1.00 1.09 1.10 1.07 1.08 1.00 0.81 0.63 0.57 0.59 0.53 0.46 0.41 0.37 0.36 0.34 0.35 0.38 0.39 0.35 0.28 0.26 0.25 0.23 0.22 0.23 0.24", "r²SCAN, half a hole": "0.00 0.00 0.00 0.00 0.00 0.02 0.05 0.10 0.18 0.30 0.42 0.53 0.62 0.78 0.90 1.02 1.11 1.20 1.37 1.35 1.17 0.99 0.88 0.75 0.68 0.62 0.55 0.50 0.46 0.45 0.47 0.49 0.47 0.38 0.35 0.32 0.28 0.27 0.26 0.25 0.26", "LAK, whole hole": "0.00 0.00 0.00 0.00 0.00 0.01 0.03 0.08 0.18 0.33 0.52 0.69 0.79 0.85 0.98 1.09 1.10 1.08 1.08 0.97 0.74 0.58 0.54 0.58 0.54 0.45 0.39 0.36 0.35 0.34 0.34 0.36 0.37 0.34 0.28 0.26 0.25 0.22 0.21 0.22 0.23"}, "peaks_in_eV_(and_Mb)": {"r²SCAN, whole hole": "535.8 (1.11), 543.9 (0.39)", "r²SCAN, half a hole": "537.2 (1.39), 543.6 (0.49)", "LAK, whole hole": "535.8 (1.11), 539.6 (0.58), 543.9 (0.37)"}, "edge_eV": {"r²SCAN, whole hole": 532.29, "r²SCAN, half a hole": 532.31, "LAK, whole hole": 532.26}, "mean_energy_eV": {"r²SCAN, whole hole": 538.25, "r²SCAN, half a hole": 538.66, "LAK, whole hole": 538.22}}, "absorption_with_the_defect": {"cross-section_in_Mb_at_every_0.5_eV_from_528_eV": {"r²SCAN, whole hole": "0.00 0.00 0.00 0.00 0.00 0.00 0.00 0.00 0.01 0.04 0.11 0.24 0.40 0.58 0.74 0.77 0.70 0.68 0.82 1.04 1.22 1.32 1.24 1.18 1.20 1.05 0.85 0.62 0.48 0.42 0.36 0.34 0.37 0.41 0.41 0.38 0.31 0.28 0.28 0.27 0.26", "r²SCAN, half a hole": "0.00 0.00 0.00 0.00 0.00 0.00 0.00 0.01 0.03 0.07 0.13 0.22 0.33 0.43 0.51 0.65 0.72 0.67 0.69 0.78 1.00 1.16 1.06 0.95 1.04 1.19 1.38 1.29 1.09 0.89 0.64 0.53 0.53 0.56 0.56 0.46 0.40 0.38 0.35 0.32 0.32", "LAK, whole hole": "0.00 0.00 0.00 0.00 0.00 0.00 0.00 0.00 0.01 0.04 0.11 0.22 0.38 0.55 0.71 0.75 0.72 0.72 0.83 1.03 1.22 1.31 1.24 1.16 1.18 1.03 0.82 0.61 0.47 0.41 0.35 0.33 0.36 0.40 0.40 0.37 0.32 0.28 0.27 0.26 0.25"}, "peaks_in_eV_(and_Mb)": {"r²SCAN, whole hole": "535.3 (0.78), 538.5 (1.32), 544.7 (0.42)", "r²SCAN, half a hole": "535.9 (0.72), 538.5 (1.17), 541.1 (1.39), 544.7 (0.57)", "LAK, whole hole": "535.4 (0.75), 538.5 (1.31), 544.7 (0.40)"}, "edge_eV": {"r²SCAN, whole hole": 533.54, "r²SCAN, half a hole": 533.64, "LAK, whole hole": 533.6}, "mean_energy_eV": {"r²SCAN, whole hole": 539.52, "r²SCAN, half a hole": 540.27, "LAK, whole hole": 539.53}}, "change_from_the_perfect_film_eV": {"edge": {"r²SCAN, whole hole": 1.25, "r²SCAN, half a hole": 1.34, "LAK, whole hole": 1.34}, "mean energy": {"r²SCAN, whole hole": 1.27, "r²SCAN, half a hole": 1.61, "LAK, whole hole": 1.31}}, "run_times": ["r²SCAN ground state, with core levels and field gradients, in VASP, 2 runs (168 to 169 atoms): 741 to 822 s each on 16 vCPUs (AMD EPYC, Intel Xeon).", "r²SCAN single point with a core hole, and its absorption at that density, in VASP, 2 runs (168 to 169 atoms): 2,103 to 2,818 s each on 16 vCPUs (AMD EPYC).", "r²SCAN single point with half a core hole, and its absorption at that density, in VASP, 2 runs (168 to 169 atoms): 1,433 to 1,640 s each on 16 vCPUs (Intel Xeon).", "LAK single point with a core hole, and its absorption at that density, in VASP, 2 runs (168 to 169 atoms): 2,246 to 2,926 s each on 16 vCPUs (Intel Xeon).", "LAK ground state, with core levels and field gradients, in VASP, 2 runs (168 to 169 atoms): 872 to 1,257 s each on 16 vCPUs (AMD EPYC, Intel Xeon)."]}